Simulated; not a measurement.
{"series": "Hf0.5Zr0.5O2 with n Ca on cation sites and n anion vacancies, in a cell of 32 formula units, as a (001) film at -2% strain", "what_changes": "the number n", "about": "These values are gathered from the members' own records, and the series may have further members that aren't given here. A pair of members is compared in the methods that have both. The methods disagree on it if two put it in opposite orders, each by more than any stated margin, and it's otherwise too close to tell if one is within that margin. Signs are counted likewise. A percentage is null where the mean size is within the margin. Agreement between methods doesn't show that they're right.", "quantities": [{"quantity": "the monoclinic (P2₁/c) phase's energy over that of the polar phase in the film's named orientation, in meV per formula unit", "methods_and_checks": ["DFT, from structures that the learned potential PET-MAD proposed. Each semilocal functional has its own relaxations, and any other method is a single point on those of r²SCAN+rVV10. A film is a bulk cell, strained from its own composition's stress-free polar phase. This phase takes its lowest orientation on that plane in r²SCAN+rVV10, while the polar one that it's set against isn't turned. The other methods mostly keep that orientation, which needn't be their lowest. The nearest checks against measurements follow, for r²SCAN+rVV10. The tetragonal phase's energy over the monoclinic's at 0 K, against the heats of that change in hot HfO2 and ZrO2: 28% too high on 2 values (mark 30%); the change is 98% off. This missed our marks. Whether the dopants with which one lab found a high remanent polarisation (Y, La, Sr, Ba, Nd, Sm and Er) favour polar over monoclinic HfO2, at 6.25%, more than those with a low one (Al, Ga, In, Mg, Co and Ni): 42 of 42 pairs go the right way. This met our marks. The order within either group wasn't tested. Which way HfO2's phases move with more Y, Sr, Ba, Mg or Ce, against experiment: 5 of 6 go the right way. This met our marks. The wrong one is Mg's."], "members": [{"member": "n = 0 (Hf16Zr16O64)", "r²SCAN+rVV10": -31.1, "r²SCAN": -46.6, "PBEsol": -46.8, "LDA": -34.3, "HSE06": -52.9}, {"member": "n = 1 (Zr16Hf15CaO63)", "r²SCAN+rVV10": -20.6, "r²SCAN": -35.9, "PBEsol": -35.8, "LDA": -22.8, "HSE06": -42.9}, {"member": "n = 2 (Hf15Zr15Ca2O62)", "r²SCAN": -25.9, "PBEsol": -26.0, "LDA": -12.7, "HSE06": -33.0}]}, {"quantity": "the tetragonal (P4₂/nmc) phase's energy over that of the polar phase in the film's named orientation, in meV per formula unit", "methods_and_checks": ["DFT, from structures that the learned potential PET-MAD proposed. Each semilocal functional has its own relaxations, and any other method is a single point on those of r²SCAN+rVV10. A film is a bulk cell, strained from its own composition's stress-free polar phase. This phase takes its lowest orientation on that plane in r²SCAN+rVV10, while the polar one that it's set against isn't turned. The other methods mostly keep that orientation, which needn't be their lowest. The nearest checks against measurements follow, for r²SCAN+rVV10. The tetragonal phase's energy over the monoclinic's at 0 K, against the heats of that change in hot HfO2 and ZrO2: 28% too high on 2 values (mark 30%); the change is 98% off. This missed our marks. Whether the dopants with which one lab found a high remanent polarisation (Y, La, Sr, Ba, Nd, Sm and Er) favour polar over monoclinic HfO2, at 6.25%, more than those with a low one (Al, Ga, In, Mg, Co and Ni): 42 of 42 pairs go the right way. This met our marks. The order within either group wasn't tested. Which way HfO2's phases move with more Y, Sr, Ba, Mg or Ce, against experiment: 5 of 6 go the right way. This met our marks. The wrong one is Mg's."], "members": [{"member": "n = 0 (Hf16Zr16O64)", "r²SCAN+rVV10": 46.1, "r²SCAN": 49.9, "PBEsol": 42.4, "LDA": 29.5, "HSE06": 43.1}, {"member": "n = 1 (Zr16Hf15CaO63)", "r²SCAN+rVV10": 29.0, "r²SCAN": 33.6, "PBEsol": 26.8, "LDA": 11.8, "HSE06": 27.5}, {"member": "n = 2 (Hf15Zr15Ca2O62)", "note": "Its own record lists a doubt. The cell that is listed as tetragonal is so only on average. It has distorted with the cell's own period, and only 40% of the Hf and Zr that could have eight bonds keep them. An undistorted tetragonal phase would lie higher.", "r²SCAN": -17.8, "PBEsol": -22.2, "LDA": -34.0, "HSE06": -23.0}]}, {"quantity": "the best-oriented polar phase's energy over that of the polar phase in the film's named orientation, in meV per formula unit", "methods_and_checks": ["DFT, from structures that the learned potential PET-MAD proposed. Each semilocal functional has its own relaxations, and any other method is a single point on those of r²SCAN+rVV10. A film is a bulk cell, strained from its own composition's stress-free polar phase. This phase takes its lowest orientation on that plane in r²SCAN+rVV10, while the polar one that it's set against isn't turned. The other methods mostly keep that orientation, which needn't be their lowest. The nearest checks against measurements follow, for r²SCAN+rVV10. The tetragonal phase's energy over the monoclinic's at 0 K, against the heats of that change in hot HfO2 and ZrO2: 28% too high on 2 values (mark 30%); the change is 98% off. This missed our marks. Whether the dopants with which one lab found a high remanent polarisation (Y, La, Sr, Ba, Nd, Sm and Er) favour polar over monoclinic HfO2, at 6.25%, more than those with a low one (Al, Ga, In, Mg, Co and Ni): 42 of 42 pairs go the right way. This met our marks. The order within either group wasn't tested. Which way HfO2's phases move with more Y, Sr, Ba, Mg or Ce, against experiment: 5 of 6 go the right way. This met our marks. The wrong one is Mg's."], "members": [{"member": "n = 0 (Hf16Zr16O64)", "r²SCAN+rVV10": -23.7, "r²SCAN": -22.2, "PBEsol": -22.6, "LDA": -24.2, "HSE06": -27.1}, {"member": "n = 1 (Zr16Hf15CaO63)", "r²SCAN+rVV10": -25.0, "r²SCAN": -23.7, "PBEsol": -23.7, "LDA": -25.4, "HSE06": -27.9}, {"member": "n = 2 (Hf15Zr15Ca2O62)", "r²SCAN+rVV10": -25.1, "r²SCAN": -24.1, "PBEsol": -23.7, "LDA": -25.1, "HSE06": -27.9}], "agreement": {"margin": 2.0, "all methods": {"on_each_member's_sign": {"agree": 3, "disagree": 0}, "on_each_pair's_order": {"agree": 0, "disagree": 0, "too_close_to_tell": 3}}, "r²SCAN against r²SCAN+rVV10": {"on_each_member's_sign": {"agree": 3, "disagree": 0}, "on_each_pair's_order": {"agree": 0, "disagree": 0, "too_close_to_tell": 3}, "mean_difference": 1.27, "mean_absolute_difference_as_percent_of_the_mean_size": 5.1, "mean_absolute_difference_in_changes_between_members_as_percent_of_their_mean_size": null}, "PBEsol against r²SCAN+rVV10": {"on_each_member's_sign": {"agree": 3, "disagree": 0}, "on_each_pair's_order": {"agree": 0, "disagree": 0, "too_close_to_tell": 3}, "mean_difference": 1.27, "mean_absolute_difference_as_percent_of_the_mean_size": 5.1, "mean_absolute_difference_in_changes_between_members_as_percent_of_their_mean_size": null}, "LDA against r²SCAN+rVV10": {"on_each_member's_sign": {"agree": 3, "disagree": 0}, "on_each_pair's_order": {"agree": 0, "disagree": 0, "too_close_to_tell": 3}, "mean_difference": -0.3, "mean_absolute_difference_as_percent_of_the_mean_size": 1.2, "mean_absolute_difference_in_changes_between_members_as_percent_of_their_mean_size": null}, "HSE06 against r²SCAN+rVV10": {"on_each_member's_sign": {"agree": 3, "disagree": 0}, "on_each_pair's_order": {"agree": 0, "disagree": 0, "too_close_to_tell": 3}, "mean_difference": -3.03, "mean_absolute_difference_as_percent_of_the_mean_size": 12.3, "mean_absolute_difference_in_changes_between_members_as_percent_of_their_mean_size": null}}}, {"quantity": "the polar phase's gap, in eV", "methods_and_checks": ["DFT, from structures that the learned potential PET-MAD proposed. Each semilocal functional has its own relaxations, and any other method is a single point on those of r²SCAN+rVV10. A film is a bulk cell, strained from its own composition's stress-free polar phase. The gap counts a defect's level. The nearest checks against measurements follow. The HSE06 gap, against a film of Hf0.5Zr0.5O2: 6% too high on 1 value (mark 10%). This met our marks."], "members": [{"member": "n = 0 (Hf16Zr16O64)", "r²SCAN+rVV10": 4.58, "r²SCAN": 4.58, "PBEsol": 4.02, "LDA": 4.03, "HSE06": 5.72}, {"member": "n = 1 (Zr16Hf15CaO63)", "r²SCAN+rVV10": 4.03, "r²SCAN": 4.1, "PBEsol": 3.61, "LDA": 3.58, "HSE06": 5.17}, {"member": "n = 2 (Hf15Zr15Ca2O62)", "r²SCAN+rVV10": 4.02, "r²SCAN": 4.09, "PBEsol": 3.6, "LDA": 3.58, "HSE06": 5.16}], "agreement": {"margin": 0.03, "all methods": {"on_each_member's_sign": {"agree": 3, "disagree": 0}, "on_each_pair's_order": {"agree": 2, "disagree": 0, "too_close_to_tell": 1}}, "r²SCAN against r²SCAN+rVV10": {"on_each_member's_sign": {"agree": 3, "disagree": 0}, "on_each_pair's_order": {"agree": 2, "disagree": 0, "too_close_to_tell": 1}, "mean_difference": 0.0467, "mean_absolute_difference_as_percent_of_the_mean_size": 1.1, "mean_absolute_difference_in_changes_between_members_as_percent_of_their_mean_size": 12.5}, "PBEsol against r²SCAN+rVV10": {"on_each_member's_sign": {"agree": 3, "disagree": 0}, "on_each_pair's_order": {"agree": 2, "disagree": 0, "too_close_to_tell": 1}, "mean_difference": -0.467, "mean_absolute_difference_as_percent_of_the_mean_size": 11.1, "mean_absolute_difference_in_changes_between_members_as_percent_of_their_mean_size": 25.0}, "LDA against r²SCAN+rVV10": {"on_each_member's_sign": {"agree": 3, "disagree": 0}, "on_each_pair's_order": {"agree": 2, "disagree": 0, "too_close_to_tell": 1}, "mean_difference": -0.48, "mean_absolute_difference_as_percent_of_the_mean_size": 11.4, "mean_absolute_difference_in_changes_between_members_as_percent_of_their_mean_size": 19.6}, "HSE06 against r²SCAN+rVV10": {"on_each_member's_sign": {"agree": 3, "disagree": 0}, "on_each_pair's_order": {"agree": 2, "disagree": 0, "too_close_to_tell": 1}, "mean_difference": 1.14, "mean_absolute_difference_as_percent_of_the_mean_size": 27.1, "mean_absolute_difference_in_changes_between_members_as_percent_of_their_mean_size": 0.0}}}, {"quantity": "the barrier to uniform reversal by the tetragonal structure, in meV per formula unit", "methods_and_checks": ["DFT, from structures that the learned potential PET-MAD proposed. Each semilocal functional has its own relaxations, and any other method is a single point on those of r²SCAN+rVV10. A film is a bulk cell, strained from its own composition's stress-free polar phase. A barrier is its top over the starting state, so it leaves out the larger climb from any lower structure on the way. Barriers have no measured values. The nearest checks against measurements follow, for r²SCAN+rVV10. The steepest slope of a uniform reversal's energy against its polarisation, on the route where it's least, against the coercive fields along c of (111) HfO2 films with Ce, Y or Zr: 7.7 times as large on 5 values (mark 50%). This missed our marks. Films switch by nuclei and moving walls."], "members": [{"member": "n = 0 (Hf16Zr16O64)", "r²SCAN+rVV10": 66.3, "r²SCAN": 65.6, "PBEsol": 61.2, "LDA": 57.0, "HSE06": 60.9}, {"member": "n = 1 (Zr16Hf15CaO63)", "r²SCAN+rVV10": 51.1, "r²SCAN": 51.5, "PBEsol": 47.5, "LDA": 42.1, "HSE06": 47.4}, {"member": "n = 2 (Hf15Zr15Ca2O62)", "note": "No value, as the reversed state relaxed to a structure nearer to the tetragonal phase."}], "agreement": {"margin": 2.0, "all methods": {"on_each_member's_sign": {"agree": 2, "disagree": 0}, "on_each_pair's_order": {"agree": 1, "disagree": 0}}, "r²SCAN against r²SCAN+rVV10": {"on_each_member's_sign": {"agree": 2, "disagree": 0}, "on_each_pair's_order": {"agree": 1, "disagree": 0}, "mean_difference": -0.15, "mean_absolute_difference_as_percent_of_the_mean_size": 0.9, "mean_absolute_difference_in_changes_between_members_as_percent_of_their_mean_size": 7.2}, "PBEsol against r²SCAN+rVV10": {"on_each_member's_sign": {"agree": 2, "disagree": 0}, "on_each_pair's_order": {"agree": 1, "disagree": 0}, "mean_difference": -4.35, "mean_absolute_difference_as_percent_of_the_mean_size": 7.4, "mean_absolute_difference_in_changes_between_members_as_percent_of_their_mean_size": 9.9}, "LDA against r²SCAN+rVV10": {"on_each_member's_sign": {"agree": 2, "disagree": 0}, "on_each_pair's_order": {"agree": 1, "disagree": 0}, "mean_difference": -9.15, "mean_absolute_difference_as_percent_of_the_mean_size": 15.6, "mean_absolute_difference_in_changes_between_members_as_percent_of_their_mean_size": 2.0}, "HSE06 against r²SCAN+rVV10": {"on_each_member's_sign": {"agree": 2, "disagree": 0}, "on_each_pair's_order": {"agree": 1, "disagree": 0}, "mean_difference": -4.55, "mean_absolute_difference_as_percent_of_the_mean_size": 7.8, "mean_absolute_difference_in_changes_between_members_as_percent_of_their_mean_size": 11.2}}}, {"quantity": "the barrier to uniform reversal across the cation planes, in meV per formula unit", "methods_and_checks": ["DFT, from structures that the learned potential PET-MAD proposed. Each semilocal functional has its own relaxations, and any other method is a single point on those of r²SCAN+rVV10. A film is a bulk cell, strained from its own composition's stress-free polar phase. A barrier is its top over the starting state, so it leaves out the larger climb from any lower structure on the way. Barriers have no measured values. The nearest checks against measurements follow, for r²SCAN+rVV10. The steepest slope of a uniform reversal's energy against its polarisation, on the route where it's least, against the coercive fields along c of (111) HfO2 films with Ce, Y or Zr: 7.7 times as large on 5 values (mark 50%). This missed our marks. Films switch by nuclei and moving walls."], "members": [{"member": "n = 0 (Hf16Zr16O64)", "note": "Its own record lists a doubt. In LDA the band across the cation planes settled on another way than in r²SCAN+rVV10, so its top (129.6 meV per formula unit) isn't counted as this route's barrier.", "r²SCAN+rVV10": 143.3, "r²SCAN": 152.4, "PBEsol": 148.5, "HSE06": 170.1}, {"member": "n = 1 (Zr16Hf15CaO63)", "r²SCAN+rVV10": 133.2, "r²SCAN": 142.9, "PBEsol": 133.8, "LDA": 134.2, "HSE06": 157.4}, {"member": "n = 2 (Hf15Zr15Ca2O62)", "r²SCAN+rVV10": 124.1, "r²SCAN": 134.3, "PBEsol": 122.6, "LDA": 121.8, "HSE06": 146.4}], "agreement": {"margin": 2.0, "all methods": {"on_each_member's_sign": {"agree": 3, "disagree": 0}, "on_each_pair's_order": {"agree": 3, "disagree": 0}}, "r²SCAN against r²SCAN+rVV10": {"on_each_member's_sign": {"agree": 3, "disagree": 0}, "on_each_pair's_order": {"agree": 3, "disagree": 0}, "mean_difference": 9.67, "mean_absolute_difference_as_percent_of_the_mean_size": 7.2, "mean_absolute_difference_in_changes_between_members_as_percent_of_their_mean_size": 5.7}, "PBEsol against r²SCAN+rVV10": {"on_each_member's_sign": {"agree": 3, "disagree": 0}, "on_each_pair's_order": {"agree": 3, "disagree": 0}, "mean_difference": 1.43, "mean_absolute_difference_as_percent_of_the_mean_size": 1.8, "mean_absolute_difference_in_changes_between_members_as_percent_of_their_mean_size": 34.9}, "HSE06 against r²SCAN+rVV10": {"on_each_member's_sign": {"agree": 3, "disagree": 0}, "on_each_pair's_order": {"agree": 3, "disagree": 0}, "mean_difference": 24.4, "mean_absolute_difference_as_percent_of_the_mean_size": 18.3, "mean_absolute_difference_in_changes_between_members_as_percent_of_their_mean_size": 23.4}, "LDA against r²SCAN+rVV10": {"on_each_member's_sign": {"agree": 2, "disagree": 0}, "on_each_pair's_order": {"agree": 1, "disagree": 0}, "mean_difference": -0.65, "mean_absolute_difference_as_percent_of_the_mean_size": 1.3, "mean_absolute_difference_in_changes_between_members_as_percent_of_their_mean_size": 36.3}}}, {"quantity": "the barrier on the lowest free path found, in meV per formula unit", "methods_and_checks": ["DFT, from structures that the learned potential PET-MAD proposed. Each semilocal functional has its own relaxations, and any other method is a single point on those of r²SCAN+rVV10. A film is a bulk cell, strained from its own composition's stress-free polar phase. A barrier is its top over the starting state, so it leaves out the larger climb from any lower structure on the way. On a free path the rows of atoms needn't reverse in step, so its barrier depends on the cell's size. The main method is r²SCAN+rVV10. The other methods have only the saddle that is highest in the main one. Barriers have no measured values. The nearest checks against measurements follow, for r²SCAN+rVV10. The steepest slope of a uniform reversal's energy against its polarisation, on the route where it's least, against the coercive fields along c of (111) HfO2 films with Ce, Y or Zr: 7.7 times as large on 5 values (mark 50%). This missed our marks. Films switch by nuclei and moving walls."], "members": [{"member": "n = 0 (Hf16Zr16O64)", "note": "Its own record lists a doubt. In PET-MAD the free path passes through a structure 44 meV per formula unit below both polar states. The barrier that is given counts from the start, and the climb out of that structure is larger.", "r²SCAN+rVV10": 30.4, "r²SCAN": 30.1, "PBEsol": 28.1, "LDA": 31.6, "HSE06": 33.0}, {"member": "n = 1 (Zr16Hf15CaO63)", "note": "Its own record lists a doubt. In PET-MAD the free path passes through a structure 35 meV per formula unit below both polar states. The barrier that is given counts from the start, and the climb out of that structure is larger.", "r²SCAN+rVV10": 30.6, "r²SCAN": 29.4, "PBEsol": 27.5, "LDA": 31.9, "HSE06": 31.7}, {"member": "n = 2 (Hf15Zr15Ca2O62)", "note": "Not every route had a reversed state to search towards. Its own record lists a doubt. In PET-MAD the free path passes through a structure 28 meV per formula unit below both polar states. The barrier that is given counts from the start, and the climb out of that structure is larger.", "r²SCAN+rVV10": 17.3, "r²SCAN": 18.2, "PBEsol": 17.4, "LDA": 19.2, "HSE06": 20.6}], "agreement": {"margin": 2.0, "all methods": {"on_each_member's_sign": {"agree": 3, "disagree": 0}, "on_each_pair's_order": {"agree": 2, "disagree": 0, "too_close_to_tell": 1}}, "r²SCAN against r²SCAN+rVV10": {"on_each_member's_sign": {"agree": 3, "disagree": 0}, "on_each_pair's_order": {"agree": 2, "disagree": 0, "too_close_to_tell": 1}, "mean_difference": -0.2, "mean_absolute_difference_as_percent_of_the_mean_size": 3.1, "mean_absolute_difference_in_changes_between_members_as_percent_of_their_mean_size": 15.8}, "PBEsol against r²SCAN+rVV10": {"on_each_member's_sign": {"agree": 3, "disagree": 0}, "on_each_pair's_order": {"agree": 2, "disagree": 0, "too_close_to_tell": 1}, "mean_difference": -1.77, "mean_absolute_difference_as_percent_of_the_mean_size": 7.0, "mean_absolute_difference_in_changes_between_members_as_percent_of_their_mean_size": 24.1}, "LDA against r²SCAN+rVV10": {"on_each_member's_sign": {"agree": 3, "disagree": 0}, "on_each_pair's_order": {"agree": 2, "disagree": 0, "too_close_to_tell": 1}, "mean_difference": 1.47, "mean_absolute_difference_as_percent_of_the_mean_size": 5.6, "mean_absolute_difference_in_changes_between_members_as_percent_of_their_mean_size": 5.3}, "HSE06 against r²SCAN+rVV10": {"on_each_member's_sign": {"agree": 3, "disagree": 0}, "on_each_pair's_order": {"agree": 2, "disagree": 0, "too_close_to_tell": 1}, "mean_difference": 2.33, "mean_absolute_difference_as_percent_of_the_mean_size": 8.9, "mean_absolute_difference_in_changes_between_members_as_percent_of_their_mean_size": 16.5}}}, {"quantity": "the polarisation that reverses by the tetragonal structure, in μC/cm²", "methods_and_checks": ["DFT, from structures that the learned potential PET-MAD proposed. Each semilocal functional has its own relaxations, and any other method is a single point on those of r²SCAN+rVV10. A film is a bulk cell, strained from its own composition's stress-free polar phase. The nearest checks against measurements follow, for r²SCAN+rVV10. The polarisation by the tetragonal route, against spontaneous ones inferred from Y-doped HfO2 films: 12% off on 3 values (mark 20%). This met our marks. That polarisation, against √3 times the remanent one of (111) HfO2 films with Ce, Y or Zr: 2.1 times as large on 5 values (mark 20%); the changes are 46% off; 2 of 2 go the right way. This missed our marks. A remanent value counts only the part of a film that is polar and switches."], "members": [{"member": "n = 0 (Hf16Zr16O64)", "r²SCAN+rVV10": 60.5, "r²SCAN": 58.9, "PBEsol": 60.7, "LDA": 62.1}, {"member": "n = 1 (Zr16Hf15CaO63)", "r²SCAN+rVV10": 54.4, "r²SCAN": 53.3, "PBEsol": 55.0, "LDA": 55.6}, {"member": "n = 2 (Hf15Zr15Ca2O62)", "note": "No value, as the reversed state relaxed to a structure nearer to the tetragonal phase."}], "agreement": {"margin": 0.3, "all methods": {"on_each_member's_sign": {"agree": 2, "disagree": 0}, "on_each_pair's_order": {"agree": 1, "disagree": 0}}, "r²SCAN against r²SCAN+rVV10": {"on_each_member's_sign": {"agree": 2, "disagree": 0}, "on_each_pair's_order": {"agree": 1, "disagree": 0}, "mean_difference": -1.35, "mean_absolute_difference_as_percent_of_the_mean_size": 2.3, "mean_absolute_difference_in_changes_between_members_as_percent_of_their_mean_size": 8.2}, "PBEsol against r²SCAN+rVV10": {"on_each_member's_sign": {"agree": 2, "disagree": 0}, "on_each_pair's_order": {"agree": 1, "disagree": 0}, "mean_difference": 0.4, "mean_absolute_difference_as_percent_of_the_mean_size": 0.7, "mean_absolute_difference_in_changes_between_members_as_percent_of_their_mean_size": 6.6}, "LDA against r²SCAN+rVV10": {"on_each_member's_sign": {"agree": 2, "disagree": 0}, "on_each_pair's_order": {"agree": 1, "disagree": 0}, "mean_difference": 1.4, "mean_absolute_difference_as_percent_of_the_mean_size": 2.4, "mean_absolute_difference_in_changes_between_members_as_percent_of_their_mean_size": 6.6}}}, {"quantity": "the polarisation that reverses across the cation planes, in μC/cm²", "methods_and_checks": ["DFT, from structures that the learned potential PET-MAD proposed. Each semilocal functional has its own relaxations, and any other method is a single point on those of r²SCAN+rVV10. A film is a bulk cell, strained from its own composition's stress-free polar phase. The nearest checks against measurements follow, for r²SCAN+rVV10. The polarisation by the tetragonal route, against spontaneous ones inferred from Y-doped HfO2 films: 12% off on 3 values (mark 20%). This met our marks. That polarisation, against √3 times the remanent one of (111) HfO2 films with Ce, Y or Zr: 2.1 times as large on 5 values (mark 20%); the changes are 46% off; 2 of 2 go the right way. This missed our marks. A remanent value counts only the part of a film that is polar and switches."], "members": [{"member": "n = 0 (Hf16Zr16O64)", "r²SCAN+rVV10": 65.6, "r²SCAN": 66.6, "PBEsol": 65.7, "LDA": 66.3}, {"member": "n = 1 (Zr16Hf15CaO63)", "r²SCAN+rVV10": 64.9, "r²SCAN": 65.6, "PBEsol": 65.0, "LDA": 66.1}, {"member": "n = 2 (Hf15Zr15Ca2O62)", "r²SCAN+rVV10": 63.7, "r²SCAN": 64.1, "PBEsol": 63.6, "LDA": 65.1}], "agreement": {"margin": 0.3, "all methods": {"on_each_member's_sign": {"agree": 3, "disagree": 0}, "on_each_pair's_order": {"agree": 2, "disagree": 0, "too_close_to_tell": 1}}, "r²SCAN against r²SCAN+rVV10": {"on_each_member's_sign": {"agree": 3, "disagree": 0}, "on_each_pair's_order": {"agree": 3, "disagree": 0}, "mean_difference": 0.7, "mean_absolute_difference_as_percent_of_the_mean_size": 1.1, "mean_absolute_difference_in_changes_between_members_as_percent_of_their_mean_size": 31.6}, "PBEsol against r²SCAN+rVV10": {"on_each_member's_sign": {"agree": 3, "disagree": 0}, "on_each_pair's_order": {"agree": 3, "disagree": 0}, "mean_difference": 0.0333, "mean_absolute_difference_as_percent_of_the_mean_size": 0.2, "mean_absolute_difference_in_changes_between_members_as_percent_of_their_mean_size": 10.5}, "LDA against r²SCAN+rVV10": {"on_each_member's_sign": {"agree": 3, "disagree": 0}, "on_each_pair's_order": {"agree": 2, "disagree": 0, "too_close_to_tell": 1}, "mean_difference": 1.1, "mean_absolute_difference_as_percent_of_the_mean_size": 1.7, "mean_absolute_difference_in_changes_between_members_as_percent_of_their_mean_size": 36.8}}}]}